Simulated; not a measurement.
{"material": "amorphous SiO₂/largely crystalline HfO₂ with an oxide layer of 75% Tl and 25% Al", "family": "dipole layers between amorphous silica and largely crystalline hafnia", "design": {"dopant": "Al", "codopant": "Tl", "share": 75}, "added_cations_1e14_per_cm2": {"Al": 1.81, "Tl": 5.44}, "method": "Learned potentials made this structure. NEP89 quenched the two films, and PET-MAD relaxed them, and then, with every mass set to 25 u, melted the middle of the stack at 5000 K, held it at 3200 K for 4.5 ps, cooled it to 1400 K in 9 ps and then to 100 K, and relaxed it. r²SCAN at 500 eV (PAW, Γ point, dipole correction) then relaxed it for up to 12 steps, towards 0.12 eV/Å. Atoms tagged 0 stayed where the potentials put them, and those tagged 2 moved as one body. The undoped stacks' and crystalline oxides' values were calculated beforehand in the DFT code, with the same PAW files. A threshold shift is the vacuum step of a blank, which is the same stack with a layer of HfO₂, less this stack's.", "check_against_measurements": "This method missed its check: for six elements, differences between mean shifts were 0.32 V off, where 0.25 was allowed and predicting no change gives 0.44. That supports a large change's direction, and not its size. The other quantities are unchecked. Measured with Al alone, in other stacks: +40 mV for each 10¹⁴/cm² (Suarez-Segovia et al., IEEE Electron Device Letters), and +0.12 V for 0.56 nm of its oxide (Zheng et al., IEEE Transactions on Electron Devices, 2022). No measured shift was compared for Tl.", "limits": "There is no silicon channel, gate metal or fixed charge, and the layer was put at the interface by hand. The potentials have no explicit long-range electrostatics. PET-MAD's energies favour large dipoles more than r²SCAN's do, so it probably exaggerates differences between layers. The slab's free faces can set its gap. The melt's height is fixed by an assumed volume for each oxide, which the added thickness mostly repeats.", "note": "This is one small glass. Its step scatters from glass to glass by 0.6 to 1.2 V, depending on the layer, so only the mean of many is a prediction. A state's shares are as the DFT code divides it among the atoms, and another division would give other shares.", "zero_of_the_shifts": "The blank only adds HfO₂ to HfO₂, which should shift nothing, yet its vacuum step lies 0.26 ± 0.05 V from that of the stack with no layer, for an unknown cause. So the zero of these shifts is unsure by about that much, and those from the blank were mostly more negative than the measured ones.", "threshold_shift_of_all_cells_V": {"mean": -1.077, "standard_error": 0.091, "cells": 123, "mean_from_the_stack_with_no_layer": -0.815}, "r2SCAN": {"vacuum_step_hafnia_less_silica_eV": -1.381, "slab_gap_eV": 3.388, "highest_filled_state_shares": {"O": 0.6, "Si": 0.04, "Hf": 0.0, "Tl": 0.36, "Al": 0.0}, "lowest_empty_state_shares": {"O": 0.38, "Si": 0.02, "Hf": 0.12, "Tl": 0.48, "Al": 0.0}, "threshold_shift_V": -0.563, "largest_force_left_eV_per_angstrom": 0.054, "dopants": {"Al": {"effective_coordination_number": 4.88, "oxygen_bond_angstrom": 1.86, "share_of_its_oxygens_on_Si": 0.5, "share_of_its_oxygens_on_Hf": 0.6}, "Tl": {"effective_coordination_number": 4.01, "oxygen_bond_angstrom": 2.676, "share_of_its_oxygens_on_Si": 0.72, "share_of_its_oxygens_on_Hf": 0.4}}, "Si_O_Si_bridges": 43, "oxygens_on_one_Si": 10, "O_O_bonds": 0}, "structure_from_the_learned_potentials": {"cell_angstrom": [10.5, 10.5, 29.0], "elements": "O O O O O Si Si O Si Si Si Si O O O O O O Si O O O Si O Si Si O Si Si O O O O O O Si O O O O Si O O O O Si Si Si O O O Si Si Si O O O O O O O Si O O O Si O O Si Si O O Hf Hf O Hf Hf O Hf O O O O O Hf O O O O Hf O O Hf Hf Hf Hf Hf O Hf O O Hf Hf O O O O O O O O Hf O O Hf O Hf O O O O O Hf O O Hf O O O O O Hf O O O O Hf O Hf O O O Hf O O O Tl O Tl Tl Tl O Al Tl Tl O Al O", "tags": "11100010101011010011110001001100010111001110101101010011110111000111000021212112221112111112212111112221211122222222222121111112212221112112122211111111111111", "positions_angstrom": [[7.334, 0.726, 9.794], [1.262, 7.773, 9.797], [9.454, 9.85, 13.414], [3.056, 2.138, 5.309], [9.836, 2.84, 7.602], [6.588, 8.017, 8.559], [9.432, 9.676, 15.038], [6.633, 6.939, 7.355], [2.744, 8.246, 9.363], [5.746, 5.693, 6.867], [4.447, 2.413, 11.202], [9.728, 3.36, 6.048], [9.355, 9.844, 10.595], [7.308, 1.291, 18.111], [7.892, 8.933, 8.404], [0.608, 0.739, 12.01], [4.562, 0.267, 6.476], [6.863, 2.815, 7.542], [6.381, 7.071, 11.645], [1.341, 3.249, 11.808], [7.748, 3.258, 10.723], [6.464, 7.383, 10.041], [1.737, 2.535, 6.143], [1.404, 1.349, 7.219], [3.181, 6.99, 6.722], [0.832, 6.201, 10.064], [0.522, 5.616, 8.551], [4.098, 9.515, 7.343], [9.551, 0.126, 12.022], [4.513, 9.281, 13.209], [2.936, 9.624, 8.495], [5.341, 8.984, 8.232], [10.031, 4.957, 6.173], [0.688, 1.771, 9.661], [1.696, 6.51, 6.321], [1.452, 1.796, 11.084], [3.523, 8.619, 10.739], [2.352, 7.811, 13.003], [3.284, 7.019, 8.357], [5.412, 4.876, 8.228], [6.067, 9.02, 13.762], [3.077, 1.488, 11.04], [7.088, 5.762, 12.142], [1.871, 3.975, 6.911], [3.897, 3.749, 11.987], [6.883, 3.196, 5.947], [2.208, 6.659, 14.195], [2.414, 4.48, 11.97], [3.531, 8.483, 6.22], [2.209, 5.215, 13.397], [0.426, 2.668, 5.187], [3.754, 8.158, 12.258], [5.512, 3.273, 8.342], [0.095, 1.511, 8.174], [10.06, 5.946, 10.955], [6.848, 8.416, 12.472], [2.19, 5.483, 10.722], [0.964, 6.782, 15.182], [6.562, 4.777, 5.818], [6.861, 10.2, 14.501], [8.378, 1.228, 12.159], [8.488, 10.21, 9.237], [9.449, 0.382, 8.077], [4.343, 6.039, 6.142], [8.344, 2.953, 5.34], [7.281, 1.801, 11.076], [5.105, 2.872, 9.815], [4.784, 6.899, 12.132], [0.892, 5.282, 7.013], [4.426, 1.811, 6.1], [4.299, 2.592, 7.523], [5.72, 2.302, 5.252], [7.411, 1.757, 23.383], [0.297, 2.896, 19.588], [2.158, 0.614, 23.802], [0.384, 7.923, 19.644], [3.91, 1.764, 23.382], [5.885, 9.423, 20.148], [9.153, 0.204, 18.316], [2.155, 5.867, 23.81], [0.407, 3.017, 21.804], [9.158, 8.307, 23.752], [7.436, 6.626, 18.082], [0.247, 9.242, 18.006], [4.019, 2.906, 19.589], [5.662, 0.613, 23.806], [7.458, 4.116, 18.159], [1.964, 9.498, 20.101], [5.425, 9.87, 16.643], [7.407, 2.726, 19.656], [0.715, 1.239, 18.418], [0.405, 5.542, 21.996], [3.906, 7.017, 23.38], [2.141, 10.271, 18.294], [9.158, 9.675, 22.274], [5.826, 5.364, 18.524], [7.461, 8.025, 19.651], [9.143, 4.184, 20.162], [9.133, 5.453, 18.466], [9.184, 6.834, 19.987], [9.156, 5.865, 23.813], [0.407, 1.76, 23.383], [5.659, 9.678, 22.277], [5.652, 1.678, 19.955], [5.658, 5.869, 23.81], [5.715, 6.805, 20.02], [0.476, 9.383, 15.334], [5.707, 4.179, 20.189], [7.41, 0.292, 21.985], [5.657, 3.056, 23.757], [9.159, 3.052, 23.766], [2.157, 9.681, 22.274], [2.154, 8.308, 23.746], [0.407, 8.268, 21.793], [7.408, 7.014, 23.382], [0.407, 0.295, 21.988], [9.157, 4.424, 22.291], [7.417, 3.015, 21.804], [5.654, 8.31, 23.752], [4.428, 3.989, 18.002], [3.908, 8.269, 21.794], [0.072, 6.802, 17.77], [4.238, 8.141, 16.476], [2.158, 3.639, 20.021], [9.005, 0.39, 16.107], [5.592, 0.145, 18.578], [3.563, 6.808, 15.071], [7.412, 8.264, 21.796], [3.907, 5.542, 21.997], [2.364, 8.807, 16.722], [3.911, 0.295, 21.99], [5.658, 4.43, 22.288], [2.16, 3.055, 23.758], [7.493, 9.292, 17.978], [10.455, 3.991, 17.987], [9.133, 1.636, 19.788], [0.406, 7.016, 23.38], [4.423, 6.731, 17.822], [3.892, 7.694, 19.792], [9.156, 0.608, 23.804], [9.12, 9.424, 20.04], [7.41, 5.541, 21.996], [2.155, 4.428, 22.286], [3.91, 3.017, 21.8], [8.586, 8.421, 15.593], [5.935, 7.991, 15.09], [2.086, 4.666, 16.807], [3.63, 1.204, 18.456], [8.346, 5.061, 9.292], [2.17, 0.209, 14.331], [7.33, 2.046, 15.281], [3.985, 9.175, 18.494], [7.061, 9.187, 16.126], [9.091, 4.524, 12.687], [5.734, 5.193, 14.164], [5.764, 1.687, 11.841], [0.668, 8.006, 16.488], [2.116, 6.882, 19.742]]}, "structure_after_r2SCAN": {"cell_angstrom": [10.5, 10.5, 29.0], "elements": "O O O O O Si Si O Si Si Si Si O O O O O O Si O O O Si O Si Si O Si Si O O O O O O Si O O O O Si O O O O Si Si Si O O O Si Si Si O O O O O O O Si O O O Si O O Si Si O O Hf Hf O Hf Hf O Hf O O O O O Hf O O O O Hf O O Hf Hf Hf Hf Hf O Hf O O Hf Hf O O O O O O O O Hf O O Hf O Hf O O O O O Hf O O Hf O O O O O Hf O O O O Hf O Hf O O O Hf O O O Tl O Tl Tl Tl O Al Tl Tl O Al O", "tags": "11100010101011010011110001001100010111001110101101010011110111000111000021212112221112111112212111112221211122222222222121111112212221112112122211111111111111", "positions_angstrom": [[7.401, 0.647, 9.852], [1.334, 7.72, 9.873], [9.694, 9.527, 13.314], [3.056, 2.138, 5.309], [9.836, 2.84, 7.602], [6.588, 8.017, 8.559], [9.715, 9.293, 14.925], [6.633, 6.939, 7.355], [2.782, 8.236, 9.374], [5.746, 5.693, 6.867], [4.546, 2.237, 11.14], [9.728, 3.36, 6.048], [9.452, 9.719, 10.529], [7.568, 0.697, 17.99], [7.892, 8.933, 8.404], [0.72, 0.57, 11.96], [4.562, 0.267, 6.476], [6.863, 2.815, 7.542], [6.464, 6.882, 11.54], [1.426, 3.088, 11.732], [7.938, 3.09, 10.936], [6.479, 7.285, 9.973], [1.737, 2.535, 6.143], [1.404, 1.349, 7.219], [3.181, 6.99, 6.722], [0.907, 6.133, 10.067], [0.522, 5.616, 8.551], [4.098, 9.515, 7.343], [9.68, -0.086, 11.989], [4.668, 9.017, 13.216], [2.936, 9.624, 8.495], [5.341, 8.984, 8.232], [10.031, 4.957, 6.173], [0.702, 1.697, 9.653], [1.696, 6.51, 6.321], [1.534, 1.638, 11.028], [3.633, 8.555, 10.726], [2.478, 7.589, 12.924], [3.284, 7.019, 8.357], [5.412, 4.876, 8.228], [6.239, 8.718, 13.697], [3.164, 1.337, 10.935], [7.192, 5.558, 11.95], [1.871, 3.975, 6.911], [3.991, 3.596, 11.865], [6.883, 3.196, 5.947], [2.364, 6.385, 14.061], [2.504, 4.304, 11.821], [3.531, 8.483, 6.22], [2.317, 4.977, 13.256], [0.426, 2.668, 5.187], [3.879, 7.968, 12.202], [5.512, 3.273, 8.342], [0.095, 1.511, 8.174], [10.187, 5.848, 11.018], [6.974, 8.206, 12.353], [2.276, 5.33, 10.596], [1.116, 6.412, 15.035], [6.562, 4.777, 5.818], [7.08, 9.841, 14.462], [8.456, 0.945, 12.239], [8.539, 10.164, 9.234], [9.449, 0.382, 8.077], [4.343, 6.039, 6.142], [8.344, 2.953, 5.34], [7.395, 1.642, 11.18], [5.27, 2.745, 9.804], [4.875, 6.696, 12.018], [0.892, 5.282, 7.013], [4.426, 1.811, 6.1], [4.299, 2.592, 7.523], [5.72, 2.302, 5.252], [7.699, 1.093, 23.208], [0.585, 2.303, 19.413], [2.446, -0.051, 23.628], [0.668, 7.294, 19.472], [4.198, 1.1, 23.208], [6.158, 8.771, 19.99], [9.43, -0.374, 18.192], [2.443, 5.203, 23.636], [0.695, 2.353, 21.629], [9.446, 7.643, 23.577], [7.726, 6.025, 17.899], [0.499, 8.669, 17.864], [4.299, 2.305, 19.419], [5.95, -0.051, 23.631], [7.748, 3.506, 17.976], [2.242, 8.852, 19.938], [5.665, 9.376, 16.525], [7.682, 2.124, 19.493], [0.995, 0.642, 18.288], [0.693, 4.878, 21.821], [4.193, 6.353, 23.206], [2.417, 9.684, 18.158], [9.446, 9.01, 22.099], [6.109, 4.752, 18.326], [7.742, 7.399, 19.477], [9.424, 3.569, 19.983], [9.416, 4.845, 18.287], [9.47, 6.205, 19.82], [9.443, 5.201, 23.639], [0.695, 1.096, 23.209], [5.947, 9.014, 22.103], [5.922, 1.07, 19.824], [5.945, 5.205, 23.635], [5.997, 6.163, 19.836], [0.761, 9.009, 15.223], [5.996, 3.562, 20.002], [7.698, -0.372, 21.811], [5.945, 2.391, 23.583], [9.446, 2.388, 23.591], [2.445, 9.017, 22.099], [2.442, 7.644, 23.572], [0.695, 7.604, 21.619], [7.696, 6.35, 23.208], [0.695, -0.369, 21.813], [9.445, 3.76, 22.116], [7.705, 2.351, 21.63], [5.942, 7.645, 23.578], [4.712, 3.375, 17.821], [4.196, 7.605, 21.62], [0.338, 6.243, 17.6], [4.504, 7.64, 16.334], [2.445, 3.043, 19.867], [9.289, -0.043, 16.033], [5.856, -0.451, 18.467], [3.759, 6.448, 14.873], [7.7, 7.6, 21.621], [4.195, 4.877, 21.823], [2.616, 8.273, 16.602], [4.199, -0.369, 21.815], [5.946, 3.765, 22.113], [2.447, 2.39, 23.583], [7.747, 8.706, 17.823], [10.752, 3.4, 17.81], [9.417, 1.041, 19.642], [0.694, 6.352, 23.205], [4.738, 6.155, 17.605], [4.182, 7.064, 19.612], [9.444, -0.056, 23.629], [9.395, 8.794, 19.878], [7.698, 4.877, 21.822], [2.443, 3.764, 22.112], [4.197, 2.353, 21.626], [8.871, 8.016, 15.433], [6.184, 7.569, 14.923], [2.37, 4.346, 16.75], [3.895, 0.601, 18.339], [8.357, 4.921, 9.439], [2.371, -0.034, 14.243], [7.621, 1.68, 15.286], [4.265, 8.575, 18.355], [7.321, 8.723, 15.991], [9.289, 4.505, 12.797], [5.785, 4.72, 13.831], [5.833, 1.538, 11.86], [0.874, 7.57, 16.354], [2.407, 6.247, 19.528]]}, "run_times": ["melt and quench of 2 cells with the learned potential PET-MAD, 64 runs (158 atoms): 2,006 to 5,754 s each on 4 vCPUs (AMD EPYC, Intel Xeon).", "r²SCAN relaxation, 123 runs (158 atoms): 98 to 1,261 s each on 16 vCPUs (AMD EPYC, Intel Xeon).", "HSE06 single point, 4 runs (158 atoms): 378 to 661 s each on 16 vCPUs (AMD EPYC, Intel Xeon)."]}